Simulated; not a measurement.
{"formula": "Cs4MoF7", "space_group": "C2/m", "property": "band gap", "method": {"name": "HSE06, without phonons or spin–orbit coupling", "program": "dft", "known_error": "In our one test on a magnet of a 4d or 5d metal HSE06's gap was about 2 eV wider than the measured one, and in 44 magnetic insulators of 3d metals it missed by 0.7 eV on average."}, "notes": ["Whether the gap is direct is judged in the zone of the magnetic cell, which is twice as large as the crystal's primitive cell and folds its bands.", "Excitations within a partly filled d shell can absorb light far below this gap.", "An atomic sphere holds only a third to three quarters of a 4d or 5d ion's spin.", "The remaining notes are on the crystal's structure and ground state.", "The gap in r²SCAN+U may be too narrow, but a U on Mo or W can also open a gap in a crystal that is really a metal.", "r²SCAN+U can choose the wrong magnetic order, or give one to a crystal that really has none."], "values": {"band_gap_eV": 3.92, "gap_type": "direct", "least_direct_gap_eV": 3.92, "sizes_of_the_largest_moments_within_atomic_spheres_μB": {"Mo": 1.72}}, "structure": {"cell": {"a": 15.963, "b": 4.234, "c": 10.618, "beta": 121.39}, "sites": [["Cs", "4i", 0.2523, 0, 0.8193], ["Cs", "4i", 0.4638, 0, 0.6652], ["Mo", "2a", 0, 0, 0], ["F", "2b", 0, 0.5, 0], ["F", "4i", 0.0968, 0, 0.9268], ["F", "4i", 0.1143, 0, 0.2148], ["F", "4i", 0.3695, 0, 0.3563]], "relaxed_in": "r²SCAN+U (U = 2.7 eV on Mo)", "starting_structure": "a calculated one from the Alexandria database"}, "ground_state": {"method": "r²SCAN+U", "program": "dft", "energy_above_hull_meV_per_atom": 41, "band_gap_eV": 3.98, "magnetic_order": "antiferromagnetic"}, "run_times": {"this_property": ["HSE06 single point with band energies (24 atoms, 12 k-points, bands at 6 k-points, spin-polarised): 38 s on 32 vCPUs (AMD EPYC).", "PBEsol+U single point (24 atoms, 8 k-points, spin-polarised): 12 s on 4 vCPUs (AMD EPYC).", "HSE06 single point (24 atoms, 12 k-points, spin-polarised): 42 s on 32 vCPUs (Intel Xeon).", "Together these used 43 vCPU-minutes."]}}